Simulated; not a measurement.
{"formula": "Ca2Pt4GaGe3", "space_group": "P-4m2", "property": "Bader charges", "method": {"name": "r²SCAN, with Bader's analysis of the density", "program": "our DFT code", "known_error": "In our tests on over 100 crystals, our DFT code's and VASP's mean charges of an element differed by 0.01 e in the median, and by about 0.3 e at most, in perchlorates, where our DFT code's match a calculation with all the electrons."}, "notes": ["Sites are numbered by element in the order of the structure's list, and are given only where an element's atoms differ by 0.05 e or more.", "A Bader charge is not an oxidation state: in a salt it's usually smaller, and in an alloy it also counts how the atoms share the space.", "Our own script averages the atoms' charges, and gives any maximum of the density on a bond between two like atoms of a non-metal or metalloid to those atoms.", "Electrons between the atoms, as in an electride, count as an atom's unless the density has a maximum there.", "The values leave out spin–orbit coupling."], "structure": {"cell": {"a": 4.223, "c": 10.45}, "sites": [["Ca", "2g", 0, 0.5, 0.2518], ["Pt", "1a", 0, 0, 0], ["Pt", "1b", 0.5, 0.5, 0], ["Pt", "2g", 0, 0.5, 0.6334], ["Ga", "1c", 0.5, 0.5, 0.5], ["Ge", "1d", 0, 0, 0.5], ["Ge", "2g", 0, 0.5, 0.8668]], "relaxed_in": "r²SCAN", "starting_structure": "a calculated one from the Alexandria database"}, "values": {"mean_charges_e": {"Ca": 1.46, "Pt": -1.11, "Ga": 0.57, "Ge": 0.32}, "charges_of_unlike_sites_e": {"Pt1": -0.82, "Pt2": -0.82, "Pt3": -1.4}, "mean_basin_volumes_Å3": {"Ca": 13.4, "Pt": 24.2, "Ga": 14.1, "Ge": 16.2}}, "ground_state": {"method": "r²SCAN", "program": "our DFT code", "energy_above_hull_meV_per_atom": 3, "magnetic_order": "none"}, "run_times": {"this_property": ["Our DFT code, r²SCAN single point with Bader charges (10 atoms, 486 k-points): 48 s on 4 vCPUs (AMD EPYC)."]}}